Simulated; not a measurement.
{"formula": "NbVNi6", "space_group": "Pmm2", "property": "optical response and colour of a metal", "method": {"name": "r²SCAN", "program": "dft", "known_error": "In our tests on 21 metals, its reflectance near 633 nm missed the measured one by 4 percentage points in the median, but by 19 to 28 in copper, TiN and AuAl₂, and in an earlier test by 38 in VN."}, "notes": ["The spectrum is that of independent particles, without local fields or spin–orbit coupling. The free electrons' damping isn't calculated, but taken as 0.1 eV. The transitions between bands are smeared by 0.1 eV, and their lifetimes, which would smooth peaks and dips, are left out.", "A reflectance is a flat surface's at normal incidence, and the colour is that of its mirror reflection in daylight. They and ε are means over polarisations. The film is free-standing and has that mean ε, and the sunlight is AM1.5G. The sphere is far smaller than the wavelength, and a value for a range is a mean over photon energy.", "The lowest plasmon is taken as the first energy at which ε₁ rises through zero with an ε₂ under 2, or under 5 if that zero is sharp. The strongest peak of energy loss can lie far higher. Over 8 eV ε₁ often grazes zero, so the plasmon can be many eV wide, and another zero could have counted. Its energy hasn't been tested against measurement."], "structure": {"cell": {"a": 4.138, "b": 5.009, "c": 4.426}, "sites": [["Nb", "1a", 0, 0, 0], ["V", "1d", 0.5, 0.5, 0.3052], ["Ni", "1b", 0, 0.5, 0.9891], ["Ni", "1c", 0.5, 0, 0.3413], ["Ni", "2g", 0, 0.2569, 0.493], ["Ni", "2h", 0.5, 0.2587, 0.8143]], "relaxed_in": "r²SCAN", "starting_structure": "a calculated one from the Alexandria database"}, "values": {"unscreened_plasma_energy_of_free_electrons_eV": 3.12, "least_unscreened_plasma_energy_over_polarisations_eV": 2.55, "polarisation_of_plasmon_and_onset": "along b", "lowest_plasmon_eV": 10.08, "interband_onset_eV": null, "reflectance_percent": {"450 nm": 66, "550 nm": 62, "633 nm": 62, "650 nm": 61}, "permittivity_at_633_nm": {"ε1": 7.8, "ε2": 40}, "interband_ε2": {"0.5 eV": 40, "0.75 eV": 42, "1 eV": 44, "1.25 eV": 44, "1.5 eV": 40, "2 eV": 40, "3 eV": 25, "5 eV": 8.3}, "colour_CIELAB": {"L*": 83, "a*": 0, "b*": -3, "C*": 3}, "sunlight_absorbed_by_an_opaque_piece_percent": 37, "daylight_through_a_10_nm_film_percent": 10, "width_of_hyperbolic_range_eV": 0.0, "absorption_of_a_small_sphere_in_water_um2_per_um3": {"400 to 700 nm": 7.7, "700 to 1350 nm": 2.8}, "mean_interband_ε2_from_800_to_2500_nm": 42}, "ground_state": {"method": "r²SCAN", "program": "dft", "energy_above_hull_meV_per_atom": 16, "magnetic_order": "none"}, "notes_on_the_results": {"notes": ["The free electrons' plasma energy is 3.12 eV (3.3 along a, 3.4 along b and 2.6 along c). The plasmon is given for light polarised along b, where the crystal conducts best. That polarisation's ε₁ first rises through zero at 0.51 eV, but with an ε₂ of 50 that is too damped to count as a plasmon. The lowest zero that is sharp, or has little loss, is the plasmon at 10.08 eV.", "For light polarised along b, the ε₂ of the transitions between bands is already over 1 at 0.3 eV, the lowest energy that is looked at, so no onset is given. A clear window, in which it stays under 1 just above the plasmon, is looked for only where the plasmon lies under 5 eV.", "At 633 nm, depending on the polarisation, it reflects 59% along a, 63% along b and 63% along c, a contrast of 5 points by the unrounded values.", "The absorption of a small sphere of it in water has no strong, clear peak between 0.5 and 5 eV, but rises to 55 μm² per μm³ by 5 eV. The sphere's plasmon needs ε₁ near −3.5 and a small ε₂.", "From 2.34 eV to 2.46 eV, ε₁ is negative for one polarisation and positive for another, and that is the widest of several such stretches. But to count as hyperbolic it has to be larger in size than ε₂ in both, and no such range is 0.05 eV wide. Within that stretch it comes nearest at 2.42 eV, where ε is 2.3 + 37i along a, −1.2 + 38i along b and −2.2 + 40i along c."]}, "run_times": {"this_property": ["r²SCAN single point with independent-particle optics (8 atoms, 672 k-points, 336-point k-mesh for the optics, 139 bands, k·p interpolation between the k-points): 2.3 min on 4 vCPUs (AMD EPYC)."]}}